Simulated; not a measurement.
{"formula": "Na2SrIrO4", "space_group": "I-4m2", "property": "effective masses", "method": {"name": "r²SCAN without spin–orbit coupling or phonons, as the bare bands' conductivity masses, averaged over each edge's carriers at 300 K", "program": "The DFT code and BoltzTraP2 26.3.1"}, "notes": ["A carrier's mass is the harmonic mean over directions.", "The distance to the next band is the least at one k-point, among the states within 0.1 eV of the edge.", "The masses are averaged over magnetic domains.", "Spin–orbit coupling on its heavy atoms can change the masses markedly.", "The moments are held in their order, which a real crystal may have lost at 300 K. Another order, even of nearly the same energy, can halve or double a heavy mass.", "The remaining notes are on the crystal's structure and ground state.", "With spin–orbit coupling a gap in r²SCAN is usually too narrow, so it needn't be nearer the real one than the gap without.", "The magnetic orders were compared without spin–orbit coupling, which is strong on Ir, and can change which is lowest.", "r²SCAN can choose the wrong magnetic order, or give one to a crystal that really has none."], "caution": "Some of these results are doubtful; see the notes after them.", "values": {"electron_mass_mₑ": 23, "electron_masses_by_direction_mₑ": {"in the ab plane": 18, "along c": 42}, "electron_density_of_states_mass_mₑ": 19, "effective_density_of_conduction_states_at_300_K_per_cm3": 2e+21, "distance_to_the_next_conduction_band_of_its_spin_eV": 0.01, "hole_mass_mₑ": 6.5, "hole_masses_by_direction_mₑ": {"in the ab plane": 5.7, "along c": 9.2}, "hole_density_of_states_mass_mₑ": 5.6, "effective_density_of_valence_states_at_300_K_per_cm3": 3.3e+20, "distance_to_the_next_valence_band_of_its_spin_eV": 0.41}, "structure": {"cell": {"a": 5.866, "c": 6.552}, "sites": [["Na", "2a", 0, 0, 0], ["Na", "2c", 0, 0.5, 0.25], ["Sr", "2b", 0, 0, 0.5], ["Ir", "2d", 0, 0.5, 0.75], ["O", "8h", 0.2711, 0.7711, 0.25]], "relaxed_in": "r²SCAN", "starting_structure": "a calculated one from the Alexandria database"}, "ground_state": {"method": "r²SCAN", "program": "dft", "energy_above_hull_meV_per_atom": 45, "magnetic_order": "antiferromagnetic"}, "notes_on_the_results": {"notes": ["The gap of these bands, 1.10 eV, is well under HSE06's, 2.42, so their edges may be other states than the real ones, or have other shapes.", "The magnetic cell is twice as large as the crystal's primitive cell. That folds the bands, so the next band can be the same one, brought from another wavevector.", "The remaining notes are on the crystal's structure and ground state.", "Without a U, the gap in r²SCAN of a compound with moments on an open d shell can be several times too narrow."], "on_the_method": {"known_error": "We have no test on magnets or on bands as narrow as its electrons' and holes', whose masses depend strongly on the functional, and whose real carriers often hop as small polarons."}}, "run_times": {"this_property": ["r²SCAN single point with band energies, 5 runs (16 atoms, 192 k-points, spin-polarised): from 21 s (bands at 1 k-point) to 93 s (bands at 269 k-points) on 16 vCPUs (Intel Xeon), summing to 5.3 min.", "BoltzTraP2, band interpolation and Boltzmann transport (16 atoms, 10 bands, 285 irreducible k-points): 7 s on 4 vCPUs (AMD EPYC).", "Together these used 86 vCPU-minutes."]}}